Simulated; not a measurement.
{"formula": "RbAlS3", "space_group": "Cc", "property": "refractive index and optical absorption", "method": {"name": "r²SCAN+rVV10 by independent particles, moved to HSE06's gap, without excitons, local fields, phonons or spin–orbit coupling", "program": "dft", "known_error": "In our tests on 54 crystals with direct gaps over 1.2 eV, it missed the refractive index measured below the gap by 3% on average, while Abbe numbers were about a quarter too high, and absorption near the edge was often only half the measured."}, "notes": ["Local fields, which are strong in a molecule or a molecular ion, would lower the index most along its bonds, and can halve the birefringence.", "The onsets share the error of HSE06's gap. In our tests on 150 semiconductors to which it gave 1 to 4 eV, HSE06 missed the measured gap by 0.3 eV on average, and was up to about 1 eV too narrow in ionic ones.", "Coordinates of k are in the reciprocal axes of the conventional cell.", "The remaining notes are on the crystal's structure and ground state.", "The gap in r²SCAN+rVV10 is typically 20 to 30% too narrow, by our tests."], "structure": {"cell": {"a": 7.727, "b": 12.08, "c": 6.423, "beta": 116.72}, "sites": [["Rb", "4a", 0, 0.166, 0], ["Al", "4a", 0.0308, 0.4752, 0.6001], ["S", "4a", 0.2084, 0.427, 0.9717], ["S", "4a", 0.2658, 0.0737, 0.5627], ["S", "4a", 0.4032, 0.173, 0.8638]], "relaxed_in": "r²SCAN+rVV10", "starting_structure": "a calculated one from the Alexandria database"}, "values": {"refractive_index_at_long_wavelengths": 1.95, "electronic_permittivity": 3.79, "refractive_index_at_589_nm": 2.0, "refractive_index_at_589_nm_by_polarisation": {"along a": 1.9, "along b": 1.97, "perpendicular to the ab plane": 2.12}, "birefringence_at_long_wavelengths": 0.191, "birefringence_at_589_nm": 0.213, "abbe_number": 25, "onset_of_direct_absorption_at_1_per_μm_eV": 3.77, "onset_above_band_gap_eV": 0.22, "onset_of_direct_absorption_at_10_per_μm_eV": 5.4, "direct_absorption_at_589_nm_per_μm": 0, "efficiency_of_an_ideal_solar_cell_0.5_μm_thick_by_direct_absorption_percent": 0.4}, "ground_state": {"method": "r²SCAN+rVV10", "program": "dft", "energy_above_hull_meV_per_atom": 57, "magnetic_order": "none"}, "notes_on_the_results": {"notes": ["Every transition is moved up by 0.84 eV, which makes the least direct gap 3.67 eV, as in HSE06. The band gap in HSE06 is 3.55 eV, and without phonons nothing is absorbed between the two.", "The transition across r²SCAN+rVV10's least direct gap, at a point near k = (0.03, 0, 0.22), is weak: its Kane energy 2|p|²/m is 0.14 eV, as a mean over polarisations. The first transition at that point whose mean Kane energy is 1 eV or more lies 2.94 eV higher.", "Some polarisation reaches 1 per μm at 3.69 eV, and at 3.90 eV all of them do, a spread of 0.22 eV. The first polarisation lies at 24° from c and the last along b, 90° apart.", "Up to 11 eV, the mean ε₂, smoothed by 0.1 eV, has peaks of 0.65 at 4.8 eV, 7.0 at 7.0 eV and 8.8 at 8.0 eV."]}, "run_times": {"this_property": ["HSE06 single point with band energies (10 atoms, 36 k-points, bands at 9 k-points): 7 s on 16 vCPUs (AMD EPYC 9R45).", "r²SCAN+rVV10 single point with independent-particle optics (10 atoms, 80 k-points, 79 bands, k·p interpolation between the k-points): 36 s on 4 vCPUs (AMD EPYC).", "r²SCAN+rVV10 single point with independent-particle optics (10 atoms, 80 k-points, 1 k-point for the optics, 22 empty bands): 23 s on 4 vCPUs (AMD EPYC).", "Together these used 5.8 vCPU-minutes."]}}